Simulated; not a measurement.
{"formula": "Ca2BiO2(AsO4)", "space_group": "Cmc2_1", "property": "vacancy", "of": {"defect": "O vacancy", "site": ["O", "8b", 0.1566, 0.2447, 0.344], "charge": 0}, "method": {"name": "r²SCAN supercell, relaxed in a fixed cell", "program": "dft", "known_error": "In 25 pure metals the vacancy's energy was 0.3 eV from the measured one on average and up to 1.1 eV off, and O's in twelve oxides 0.8 eV and up to 1.9; no alloy or metallic compound was checked, and of magnetic compounds only two oxides, whose O vacancies were 0.3 and 0.9 eV too high."}, "notes": ["It is in a supercell of 80 atoms that repeats every 10.5 Å.", "In the compound the chemical potential of O is at most its element's, and wherever it is lower, the vacancy costs less by as much.", "Only the neutral defect was calculated, though in a crystal with a gap a charged one may cost less.", "An element's sites are numbered in the order in which the structure lists them.", "The values leave out spin–orbit coupling.", "The remaining notes are on the crystal's structure and ground state.", "With spin–orbit coupling a gap in r²SCAN is usually too narrow, so it needn't be nearer the real one than the gap without."], "structure": {"cell": {"a": 8.872, "b": 11.927, "c": 5.553}, "sites": [["Ca", "8b", 0.1973, 0.1061, 0], ["Bi", "4a", 0, 0.4099, 0.0096], ["As", "4a", 0, 0.1821, 0.4561], ["O", "4a", 0, 0.0522, 0.3276], ["O", "4a", 0, 0.1823, 0.7599], ["O", "8b", 0.1523, 0.4977, 0.7498], ["O", "8b", 0.1566, 0.2447, 0.344]], "relaxed_in": "r²SCAN", "starting_structure": "a measured one from the Crystallography Open Database"}, "values": {"formation_energy_with_its_atom_put_in_its_element_eV": 3.0, "the_same_with_no_atom_moved_eV": 3.74, "element_as": "O₂ molecules", "change_of_net_moment_muB": 0.0}, "ground_state": {"method": "r²SCAN", "program": "dft", "energy_above_hull_meV_per_atom": 0, "magnetic_order": "none"}, "notes_on_the_results": {"notes": ["Of the sites that DFT relaxed, the cheapest is O4.", "Relaxing moves the nearest atom, As, by 0.29 Å inwards.", "The crystal's gap in r²SCAN is 3.80 eV, and the vacancy leaves 2.0 electrons in it, about 0.3 eV above the valence band.", "A learned potential (PET-OMat) gave DFT its first guesses, and found no other low minimum by pushing the atoms around this vacancy. From the undistorted crystal, DFT reached the same energy. Also relaxed: O2, 0.06 eV higher (its largest move is As's 0.17 Å); O1, 0.09 eV higher (its largest move is As's 0.32 Å and its highest filled level lies about 0.5 eV above the valence band). A further site was relaxed only with that potential, which puts O3 higher, though it can misrank them.", "The remaining notes are on the crystal's structure and ground state.", "Without spin–orbit coupling, a wide gap in r²SCAN of an oxide of Bi is typically within about 10% of the measured edge of absorption."]}, "run_times": {"this_property": ["The learned potential PET-OMat, relaxations of a supercell with a vacancy (79 atoms, 4 defect positions): 98 s on 16 vCPUs (AMD EPYC).", "r²SCAN relaxation in a fixed cell, 6 runs (8 k-points): from 31 s (79 atoms, 6 steps) to 45 s (79 atoms, 8 steps) on 16 vCPUs (AMD EPYC), summing to 3.9 min.", "r²SCAN single point, 16 runs (79 atoms): from 19 s (8 k-points) to 53 s (8 k-points, spin-polarised) on 16 vCPUs (AMD EPYC), summing to 9.2 min.", "r²SCAN single point, 2 runs (20 atoms): 13 s (32 k-points) and 19 s (64 k-points) on 4 vCPUs (AMD EPYC).", "Together these used 4.0 vCPU-hours.", "Its runs, timed or not, include those on the perfect crystal, but not any shared ones behind its element's energy."]}}